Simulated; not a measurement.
{"formula": "C3H2O4", "space_group": "P4_12_12", "property": "orbital make-up of the electronic states", "method": {"name": "r²SCAN+rVV10, with Löwdin's projections of the states", "program": "our DFT code", "known_error": "In our tests on 61 crystals, our DFT code and VASP agreed within 0.05 eV on a centre and 1 point on a share nine times in ten, but another choice of orbitals often changes a share by 10 to 60% of itself, and typically moves a centre by 0.1 eV, or by 0.3 for an early metal's d and 0.7 for a metal's p."}, "notes": ["Our DFT code projects the states on free atoms' orbitals, made orthogonal by Löwdin's method, and our own script averages over energy, so counts and shares are approximate.", "A shell's centre is the mean energy of the middle 80% of its filled states, over all its element's atoms, and its marks are the means around their 10% and 90% points. Its count includes its share of the bonds, so a formally empty shell has one too.", "Energies are from the valence-band top, and states are counted down to −12 eV. A shell may have gaps between its marks, so its centre is a mean and needn't be a level. Weight in a distant band can pull a mark far out, and the centre too.", "The shares of the highest filled and the lowest empty state are means over any states that are degenerate with them. Those within 0.3 eV can differ, since a flatter band nearby can outweigh that state.", "The rest of the states lies in shells that aren't named, such as most elements' outer s, or in no orbital, as between the atoms.", "The remaining notes are on the crystal's structure and ground state.", "In a crystal of molecules, the gap in r²SCAN+rVV10 was typically 35 to 45% narrower than by G₀W₀ in our tests."], "caution": "Some of these results are doubtful; see the notes after them.", "values": {"filled_shells": {"C 2p": {"electrons_per_atom": 2.1, "centre_eV": -6.2, "lower_mark_eV": -10.3, "upper_mark_eV": -2.7}, "H 1s": {"electrons_per_atom": 0.6, "centre_eV": -4.83, "lower_mark_eV": -7.4, "upper_mark_eV": -0.8}, "O 2p": {"electrons_per_atom": 4.4, "centre_eV": -3.5, "lower_mark_eV": -8.0, "upper_mark_eV": -0.5}}, "shares_within_0.3_eV_of_the_valence_band_top_percent": {"O 2p": 88, "C 2p": 6, "H 1s": 1, "the rest": 6}, "shares_within_0.3_eV_of_the_conduction_band_bottom_percent": {"O 2p": 48, "C 2p": 45, "H 1s": 2, "the rest": 5}, "shares_of_the_highest_filled_state_percent": {"O 2p": 88, "C 2p": 6, "the rest": 6}, "shares_of_the_lowest_empty_state_percent": {"O 2p": 47, "C 2p": 46, "H 1s": 3, "the rest": 4}}, "structure": {"cell": {"a": 6.02, "c": 10.468}, "sites": [["C", "4a", 0.1177, 0.1177, 0], ["C", "8b", 0.0816, 0.1817, 0.5602], ["H", "8b", 0.0987, 0.278, 0.0467], ["O", "8b", 0.0554, 0.9082, 0.4083], ["O", "8b", 0.1409, 0.3433, 0.6177]], "relaxed_in": "r²SCAN+rVV10", "starting_structure": "a calculated one from the Open Quantum Materials Database"}, "ground_state": {"method": "r²SCAN+rVV10", "program": "our DFT code", "energy_above_hull_meV_per_atom": 259, "magnetic_order": "none"}, "notes_on_the_results": {"notes": ["What a shell has below the lowest energy that is counted, as in the 2s bands of N, O and F, is left out, so its count can be short. That limit may run through a band here, so the marks and centres of C 2p may depend on it.", "The remaining notes are on the crystal's structure and ground state.", "The crystal's relaxation began in space group P4_1 with 36 atoms in the primitive cell, and ended within 0.03 Å of the higher symmetry of space group P4_12_12."]}, "run_times": {"this_property": ["Our DFT code, r²SCAN+rVV10 single point with density of states (36 atoms, 48 k-points, 486-point k-mesh for the density of states): 79 s on 16 vCPUs (Intel Xeon)."]}}